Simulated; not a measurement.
{"formula": "SrMgSb2", "space_group": "Pnma", "property": "Mössbauer parameters", "of": {"nucleus": "121Sb"}, "method": {"name": "r²SCAN+rVV10", "program": "dft", "known_error": "These runs use's own PAW data, which differ from the ground state's."}, "notes": ["The parameters are for atoms at rest. Velocities are for the γ ray of 37.13 keV. The coupling is eQVzz, for the ground level's tabulated quadrupole moment Q of −543 mb (Stone, IAEA, INDC(NDS)-0833, 2021). A site's number counts its element's sites in the structure's order.", "Spin–orbit coupling is left out, which can move the gradients at and beside Sb. In our tests it moved some heavy elements' by next to nothing, and Bi's in Bi₂Se₃ by over half."], "caution": "The crystal's structure or ground state is in some doubt; see the notes after the results.", "values": {"sites": {"Sb1": {"isomer_shift_mm_per_s": -1.04, "quadrupole_coupling_mm_per_s": 22.96, "Vzz_1e21_V_per_m2": -52.4, "asymmetry": 0.17, "Vzz_axis": "along a"}, "Sb2": {"isomer_shift_mm_per_s": 1.05, "quadrupole_coupling_mm_per_s": -1.69, "Vzz_1e21_V_per_m2": 3.86, "asymmetry": 0.52, "Vzz_axis": "along a"}}, "mean_isomer_shift_mm_per_s": 0.0}, "structure": {"cell": {"a": 23.613, "b": 4.469, "c": 4.52}, "sites": [["Sr", "4c", 0.11, 0.25, 0.2228], ["Mg", "4c", 0.2503, 0.25, 0.7228], ["Sb", "4c", 0.0015, 0.25, 0.7137], ["Sb", "4c", 0.3257, 0.25, 0.2228]], "relaxed_in": "r²SCAN+rVV10", "starting_structure": "a calculated one from the Alexandria database"}, "ground_state": {"method": "r²SCAN+rVV10", "program": "dft", "energy_above_hull_meV_per_atom": 21, "magnetic_order": "none"}, "notes_on_the_results": {"notes": ["By Löwdin's projections in the DFT code, Sb1's valence shell holds 1.63 s and 3.45 p electrons, of which the p orbital along the axis of Vzz holds 1.51 electrons, and the two across it 0.97 each on average; Sb2's valence shell holds 1.65 s and 4.53 p electrons, of which the p orbital along the axis of Vzz holds 1.51 electrons, and the two across it 1.51 each on average. These counts move charge from anions to cations, so they compare only between sites with like neighbours, and to about 0.03 electron. In our tests such counts followed large changes of a gradient, but not always those of about 10%. In a few test crystals an s electron was worth about −19 mm/s of shift, and a p electron +1.", "The isomer shift is against InSb, from the density at the nucleus by a straight line that is fitted to the measured shifts of 16 sites. How well it ranks similar crystals hasn't been tested.", "The remaining notes are on the crystal's structure and ground state.", "The ground state's bands, in r²SCAN+rVV10, touch or overlap only slightly, and that functional can close a real gap."]}, "run_times": {"this_property": ["r²SCAN+rVV10 single point with electric field gradients (16 atoms, 396 k-points): 1.9 min on 4 vCPUs (Intel Xeon).", "r²SCAN+rVV10 single point with electric field gradients on a coarser k-mesh as a check (16 atoms, 216 k-points): 2.2 min on 4 vCPUs (Intel Xeon).", "r²SCAN+rVV10 single point (16 atoms, 84 k-points): 19 s on 16 vCPUs (AMD EPYC).", "Together these used 21 vCPU-minutes."]}}